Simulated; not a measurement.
{"formula": "ZnAl2Se4", "space_group": "Fd-3m", "property": "orbital make-up of the electronic states", "method": {"name": "r²SCAN, with Löwdin's projections of the states", "program": "our DFT code", "known_error": "In our tests on 61 crystals, our DFT code and VASP agreed within 0.05 eV on a centre and 1 point on a share nine times in ten, but another choice of orbitals often changes a share by 10 to 60% of itself, and typically moves a centre by 0.1 eV, or by 0.3 for an early metal's d and 0.7 for a metal's p."}, "notes": ["Our DFT code projects the states on free atoms' orbitals, made orthogonal by Löwdin's method, and our own script averages over energy, so counts and shares are approximate.", "A shell's centre is the mean energy of the middle 80% of its filled states, over all its element's atoms, and its marks are the means around their 10% and 90% points. Its count includes its share of the bonds, so a formally empty shell has one too.", "In our tests against measurement (in arXiv:1505.05245 and arXiv:2007.11150), r²SCAN put the d states of Zn and Cd 1.6 to 3.2 eV too high.", "Energies are from the valence-band top, and states are counted down to −17 eV. A shell may have gaps between its marks, so its centre is a mean and needn't be a level. Weight in a distant band can pull a mark far out, and the centre too.", "The shares of the highest filled and the lowest empty state are means over any states that are degenerate with them. Those within 0.3 eV can differ, since a flatter band nearby can outweigh that state.", "These states are calculated without spin–orbit coupling, which would split Se 4p.", "The remaining notes are on the crystal's structure and ground state.", "A real form can lie above another if it is made at high pressure or temperature. DFT can also misrank two forms, as r²SCAN puts rutile above anatase, and hcp Co above bcc.", "The gap in r²SCAN is typically 20 to 30% too narrow, by our tests."], "caution": "Some of these results are doubtful; see the notes after them.", "values": {"filled_shells": {"Zn 3d": {"electrons_per_atom": 10.0, "centre_eV": -6.52, "lower_mark_eV": -6.7, "upper_mark_eV": -6.0}, "Al 3p": {"electrons_per_atom": 1.7, "centre_eV": null, "lower_mark_eV": null, "upper_mark_eV": -1.4}, "Se 4p": {"electrons_per_atom": 4.7, "centre_eV": -2.41, "lower_mark_eV": -5.4, "upper_mark_eV": -0.5}}, "shares_within_0.3_eV_of_the_valence_band_top_percent": {"Se 4p": 92, "Al 3p": 4, "Zn 3d": 1, "the rest": 2}, "shares_within_0.3_eV_of_the_conduction_band_bottom_percent": {"Se 4p": 27, "Al 3p": 2, "the rest": 71}, "shares_of_the_highest_filled_state_percent": {"Se 4p": 92, "Al 3p": 4, "Zn 3d": 2, "the rest": 2}, "shares_of_the_lowest_empty_state_percent": {"Se 4p": 24, "the rest": 76}}, "structure": {"origin_choice": 2, "cell": {"a": 10.592}, "sites": [["Zn", "8a", 0.125, 0.125, 0.125], ["Al", "16d", 0.5, 0.5, 0.5], ["Se", "32e", 0.259, 0.259, 0.259]], "relaxed_in": "r²SCAN", "starting_structure": "a calculated one from the Materials Project"}, "ground_state": {"method": "r²SCAN", "program": "our DFT code", "energy_above_hull_meV_per_atom": 42, "magnetic_order": "none"}, "notes_on_the_results": {"notes": ["Part of Al 3p lies far down, among the s bands, which pull its lower mark down to −13.1 eV, and can pull its centre too, which comes out at −6.07 eV, so neither is given as a value.", "The rest of the states lies in shells that aren't named, such as most elements' outer s, or in no orbital, as between the atoms. At the conduction-band bottom it is so large that the named shells are a poor description. Most metals' empty p shells aren't projected on, so their neighbours' counts and shares take in part of that weight.", "The remaining notes are on the crystal's structure and ground state.", "The crystal lies 42 meV per atom above another structure of this formula, a measured one (COD 1537366) in space group I-4."]}, "run_times": {"this_property": ["Our DFT code, r²SCAN single point with density of states (14 atoms, 4×4×4 k-mesh, 9×9×9 k-mesh for the density of states): 7 s on 16 vCPUs (AMD EPYC)."]}}